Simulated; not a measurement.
{"conductor": "Rh (fcc)", "boundary": "Σ77 (8-23)[11-2] symmetric tilt boundary", "disorientation_deg": 48.5, "series": ["The resistance of grain boundaries in Rh (fcc): symmetric tilt about [11-2]", "The resistance of the Σ77 (8-23)[11-2] symmetric tilt boundary in cubic conductors"], "method": "Landauer transmission at zero bias between two semi-infinite perfect crystals, from plane-wave PAW DFT in our DFT code, in r²SCAN, PBEsol and LAK (the meta-GGA of Lebeda, Aschebrock and Kümmel), all on one structure. The junction's potential comes from a slab of 251 atoms, with about 15 Å or more of each crystal, k-points that span 38 Å or more, a Gaussian smearing of 0.1 eV and no search for lower electronic states. Each crystal's potential comes from a bulk run of its own. The plane waves fade out smoothly around 450 eV in r²SCAN, 360 eV in PBEsol and 570 eV in LAK. The conductance per area, G, is averaged over the electrons' energies at 300 K, with the atoms at rest, and is summed over 210 inequivalent k-points in r²SCAN, which the program refined. With G₁ and G₂ the perfect crystals' ballistic conductances, the specific resistance is 1/G − (1/G₁ + 1/G₂)/2, a formula that takes the arriving electrons' directions to be randomised. 1 fΩ m² is 10⁻¹⁵ Ω m². In r²SCAN, PBEsol and LAK we left out the program's second self-consistent run, at 300 K and on refined k-points.", "structure_found_by": "The clean boundary is flat, ordered and at 0 K. 5,987 trials on interatomic potentials, ranked by the learned potential PET-MAD, proposed its forms. r²SCAN relaxed the best in a periodic bicrystal, whose boundaries are about 12 Å apart, and this is the lowest that ended soundly, or the simplest that ties with it. It was then set between two perfect crystals at r²SCAN's lattice, which were held at the offset of that bicrystal's grains, and r²SCAN relaxed the 25 Å between them again, in a slab with about 7 Å or more of each.", "tests": "On 15 ordered grain boundaries in 11 conductors, 25 Å of each crystal in the slab changed the resistance by at most 0.5%. Relaxing a region about 10 Å thicker around each of those boundaries changed its resistance by at most 2%. As a second code, SIESTA with TBtrans repeated 200 of our smaller ordered boundaries in PBEsol, on the same structures and by the same formula. Of those, 95 had a guest, and 183 were drawn at random. It gave no result on 2 more. Our DFT code's whole resistance differed from SIESTA's by a median 1.3%, and by at most 20%.", "lab_check": "This method missed its lab check. As a share of what measured polycrystals show for each boundary crossed, which is itself uncertain by up to twofold, the median resistance of clean coincidence boundaries was about 90% in Al, 20% in Cu and 20% in Ni. Against less certain measurements it was about 50% in Au and 80% in Mo. Aluminium's coherent twin resisted 9 times as much as in its one measurement, in each of two programs. Earlier studies by this method missed too, as real boundaries in bulk metals resisted more than the calculated ones.", "doubts": ["Some of these results are doubtful; see the notes after them."], "results": {"r²SCAN": {"specific_resistance_fOhm_m2": 0.284, "conductance_per_fOhm_m2": 1.413, "perfect_crystal's_ballistic_conductance_per_fOhm_m2": 2.36, "percent_of_channels_reflected": 40.2, "program's_estimate_of_the_k_sum's_error_in_the_conductance_percent": 0.8}, "PBEsol": {"specific_resistance_fOhm_m2": 0.291, "conductance_per_fOhm_m2": 1.395, "perfect_crystal's_ballistic_conductance_per_fOhm_m2": 2.35, "percent_of_channels_reflected": 40.6, "program's_estimate_of_the_k_sum's_error_in_the_conductance_percent": 0.9}, "LAK": {"specific_resistance_fOhm_m2": 0.277, "conductance_per_fOhm_m2": 1.435, "perfect_crystal's_ballistic_conductance_per_fOhm_m2": 2.38, "percent_of_channels_reflected": 39.7, "program's_estimate_of_the_k_sum's_error_in_the_conductance_percent": 0.8}}, "range_across_methods_as_percent_of_their_mean": 5.0, "resistivity_that_one_such_boundary_across_a_line_every_10_nm_would_add_uOhm_cm": {"r²SCAN": 2.84, "PBEsol": 2.91, "LAK": 2.77}, "copper_calculated_likewise": {"boundary": "Σ77 (8-23)[11-2] symmetric tilt boundary", "specific_resistance_fOhm_m2": {"r²SCAN": 0.144, "PBEsol": 0.142, "LAK": 0.149}, "this_boundary's_over_that": {"r²SCAN": 2.0, "PBEsol": 2.0, "LAK": 1.9}}, "the_boundary": {"about": "In r²SCAN, for the clean boundary in the periodic bicrystal. A bond joins atoms within 3.24 Å. An atom is disturbed if its neighbours lie, as a root mean square, over a tenth of the shortest bond from their places in either grain. The grains are distorted even in their middles, so the bicrystal's two boundaries interact. ", "lattice_constants_A": [3.801, 3.801, 3.801], "energy_J_m2": 1.426, "excess_volume_A3_per_A2": 0.3, "repeat's_area_A2": 63.4, "the_boundary's_plane_is": "a mirror", "disturbed_atoms_per_nm2": 30.0, "net_bonds_missing_per_nm2": 14.2, "shortest_distances_A": {"bicrystal": {"Rh–Rh": 2.33}, "bulk": {"Rh–Rh": 2.69}}}, "its_electrons": {"method": "r²SCAN", "percent_reflected_at_0.15_eV_below_the_Fermi_level_at_it_and_0.15_eV_above": [41, 40, 40], "least_and_most_Bader_charge_e": {"between_the_crystals": {"Rh": [-0.03, 0.01]}, "in_the_lower_crystal": {"Rh": 0.0}}}, "structure": {"repeat_in_the_plane_A": [[4.6548, 0.0, 0.0], [-1.5516, 13.6152, 0.0]], "lower_crystal": {"fills_the_heights_below_A": 0.04, "vectors_A": [[-4.6548, 0.0, 0.0], [1.5516, -13.6152, 0.0], [-0.7758, 2.5639, 0.2166]], "atoms_A": [["Rh", 1.552, 6.808, 6.212]]}, "atoms_between_A": [["Rh", 1.553, 3.09, 0.148], ["Rh", 0.771, 5.658, 0.374], ["Rh", -0.002, 8.223, 0.584], ["Rh", -0.777, 10.783, 0.804], ["Rh", 3.105, 13.345, 1.02], ["Rh", 3.879, 2.299, 1.237], ["Rh", 3.098, 4.865, 1.449], ["Rh", 2.323, 7.429, 1.658], ["Rh", 1.548, 9.984, 1.882], ["Rh", 0.775, 12.542, 2.1], ["Rh", 1.554, 1.498, 2.316], ["Rh", 0.772, 4.07, 2.532], ["Rh", -0.006, 6.639, 2.746], ["Rh", -0.785, 9.192, 2.967], ["Rh", 3.099, 11.737, 3.192], ["Rh", 3.883, 0.696, 3.401], ["Rh", 3.101, 3.277, 3.617], ["Rh", 2.321, 5.848, 3.83], ["Rh", 1.54, 8.398, 4.055], ["Rh", 0.768, 10.935, 4.282], ["Rh", 0.006, 13.509, 4.471], ["Rh", 0.777, 2.486, 4.688], ["Rh", -0.004, 5.068, 4.906], ["Rh", -0.787, 7.615, 5.136], ["Rh", 3.085, 10.133, 5.38], ["Rh", 2.329, 12.699, 5.552], ["Rh", 3.109, 1.685, 5.762], ["Rh", 2.329, 4.278, 5.983], ["Rh", 1.544, 6.83, 6.227], ["Rh", 0.745, 9.332, 6.492], ["Rh", -0.005, 11.892, 6.646], ["Rh", 0.788, 0.865, 6.803], ["Rh", 0.006, 3.486, 7.04], ["Rh", 3.877, 6.052, 7.305], ["Rh", 3.066, 8.539, 7.616], ["Rh", 2.31, 11.089, 7.754], ["Rh", 3.113, 0.059, 7.878], ["Rh", 2.336, 2.701, 8.098], ["Rh", 1.559, 5.284, 8.377], ["Rh", 0.734, 7.742, 8.751], ["Rh", -0.018, 10.29, 8.871], ["Rh", -0.769, 12.874, 8.961], ["Rh", 0.032, 1.863, 9.094], ["Rh", 3.898, 4.53, 9.407], ["Rh", 3.042, 6.941, 9.969], ["Rh", 2.302, 9.505, 10.056], ["Rh", 1.536, 12.076, 10.104], ["Rh", 2.32, 1.05, 10.171], ["Rh", 1.543, 3.73, 10.484], ["Rh", 0.695, 6.137, 11.067], ["Rh", -0.034, 8.74, 11.12], ["Rh", -0.806, 11.344, 11.154], ["Rh", -0.033, 0.299, 11.183], ["Rh", 3.831, 2.872, 11.259], ["Rh", 0.76, 13.173, 12.424], ["Rh", 1.52, 10.589, 12.424], ["Rh", 2.287, 7.958, 12.424], ["Rh", 2.967, 5.282, 12.424], ["Rh", 1.518, 2.072, 12.424], ["Rh", 3.831, 2.872, 13.588], ["Rh", -0.033, 0.299, 13.665], ["Rh", -0.806, 11.344, 13.694], ["Rh", -0.034, 8.74, 13.728], ["Rh", 0.695, 6.137, 13.781], ["Rh", 1.543, 3.73, 14.364], ["Rh", 2.32, 1.05, 14.677], ["Rh", 1.536, 12.076, 14.744], ["Rh", 2.302, 9.505, 14.792], ["Rh", 3.042, 6.941, 14.879], ["Rh", 3.898, 4.53, 15.441], ["Rh", 0.032, 1.863, 15.754], ["Rh", -0.769, 12.874, 15.887], ["Rh", -0.018, 10.29, 15.977], ["Rh", 0.734, 7.742, 16.097], ["Rh", 1.559, 5.284, 16.471], ["Rh", 2.336, 2.701, 16.75], ["Rh", 3.113, 0.059, 16.97], ["Rh", 2.31, 11.089, 17.094], ["Rh", 3.066, 8.539, 17.232], ["Rh", 3.877, 6.052, 17.543], ["Rh", 0.006, 3.486, 17.808], ["Rh", 0.788, 0.865, 18.045], ["Rh", -0.005, 11.892, 18.202], ["Rh", 0.745, 9.332, 18.356], ["Rh", 1.544, 6.83, 18.621], ["Rh", 2.329, 4.278, 18.865], ["Rh", 3.109, 1.685, 19.086], ["Rh", 2.329, 12.699, 19.296], ["Rh", 3.085, 10.133, 19.468], ["Rh", -0.787, 7.615, 19.712], ["Rh", -0.004, 5.068, 19.942], ["Rh", 0.777, 2.486, 20.16], ["Rh", 0.006, 13.509, 20.377], ["Rh", 0.768, 10.935, 20.566], ["Rh", 1.54, 8.398, 20.793], ["Rh", 2.321, 5.848, 21.018], ["Rh", 3.101, 3.277, 21.231], ["Rh", 3.883, 0.696, 21.447], ["Rh", 3.099, 11.737, 21.656], ["Rh", -0.785, 9.192, 21.881], ["Rh", -0.006, 6.639, 22.102], ["Rh", 0.772, 4.07, 22.315], ["Rh", 1.554, 1.498, 22.532], ["Rh", 0.775, 12.542, 22.748], ["Rh", 1.548, 9.984, 22.966], ["Rh", 2.323, 7.429, 23.19], ["Rh", 3.098, 4.865, 23.399], ["Rh", 3.879, 2.299, 23.61], ["Rh", 3.105, 13.345, 23.828], ["Rh", -0.777, 10.783, 24.044], ["Rh", -0.002, 8.223, 24.264], ["Rh", 0.771, 5.658, 24.474], ["Rh", 1.553, 3.09, 24.7]], "upper_crystal": {"fills_the_heights_above_A": 24.808, "vectors_A": [[4.6548, 0.0, 0.0], [-1.5516, 13.6152, 0.0], [0.7758, -2.5639, 0.2166]], "atoms_A": [["Rh", 1.552, 6.808, 18.636]]}}, "notes_on_the_results": {"doubts": ["Few or none of the search's random starts led straight to this form, so a lower one may well exist."]}, "run_times": ["r²SCAN relaxation between two leads, in our DFT code (177 atoms): 498 s on 32 vCPUs (AMD EPYC).", "r²SCAN transmission in our DFT code (251 atoms): 11,937 s on 32 vCPUs (Intel Xeon).", "PBEsol transmission in our DFT code (251 atoms): 2,528 s on 32 vCPUs (AMD EPYC).", "LAK transmission in our DFT code, in which at least one calculation stopped for want of memory: 580 s on 32 vCPUs (AMD EPYC).", "LAK transmission in our DFT code (251 atoms): 292 s on one H100."]}